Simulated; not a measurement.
{"formula": "RbPd2Se3", "space_group": "P-3m1", "property": "refractive index and optical absorption", "method": {"name": "r²SCAN+rVV10 by independent particles, moved to HSE06's gap, without excitons, local fields, phonons or spin–orbit coupling", "program": "dft", "known_error": "In our tests on 54 crystals with direct gaps over 1.2 eV, it missed the refractive index measured below the gap by 3% on average, while Abbe numbers were about a quarter too high, and absorption near the edge was often only half the measured."}, "notes": ["The onsets share the error of HSE06's gap. In our tests on nine compounds of Pd, Pt or Ir without moments, none an oxide, fluoride or chloride, HSE06 missed the measured gap by 0.3 eV on average, either way.", "Coordinates of k are in the reciprocal axes of the conventional cell."], "caution": "Some of these results are doubtful; see the notes after them.", "structure": {"cell": {"a": 7.307, "c": 6.813}, "sites": [["Rb", "2d", "1/3", "2/3", 0.3938], ["Pd", "1a", 0, 0, 0], ["Pd", "3e", 0.5, 0, 0], ["Se", "6i", 0.1695, 0.8305, 0.8101]], "relaxed_in": "r²SCAN+rVV10", "starting_structure": "a calculated one, made by putting other elements into a structure from the Materials Project or the Crystallography Open Database and relaxing it with the learned potential PET-OMat"}, "values": {"refractive_index_at_long_wavelengths": 3.2, "electronic_permittivity": 10.3, "refractive_index_at_589_nm": 3.46, "refractive_index_at_589_nm_by_polarisation": {"across c": 3.56, "along c": 3.26}, "birefringence_at_long_wavelengths": 0.816, "birefringence_at_589_nm": 0.299, "abbe_number": null, "onset_of_direct_absorption_at_1_per_μm_eV": 1.35, "onset_above_band_gap_eV": 0.05, "onset_of_direct_absorption_at_10_per_μm_eV": 1.58, "direct_absorption_at_589_nm_per_μm": 14, "efficiency_of_an_ideal_solar_cell_0.5_μm_thick_by_direct_absorption_percent": 32.0}, "ground_state": {"method": "r²SCAN+rVV10", "program": "dft", "energy_above_hull_meV_per_atom": 8, "magnetic_order": "none"}, "notes_on_the_results": {"notes": ["Every transition is moved up by 0.46 eV, which makes the least direct gap 1.35 eV, as in HSE06. The band gap in HSE06 is 1.31 eV, and without phonons nothing is absorbed between the two.", "The transition across r²SCAN+rVV10's least direct gap, at a point near k = (0.49, 0, 0.33), is weak: its Kane energy 2|p|²/m is 0.36 eV, as a mean over polarisations (0.54 across c and 0.00 along c). The first transition at that point whose mean Kane energy is 1 eV or more lies 0.49 eV higher.", "Some polarisation reaches 1 per μm at 1.35 eV, and at 1.61 eV all of them do, a spread of 0.26 eV. By axis, it is first reached at 1.35 eV across c and 1.61 eV along c.", "Up to 8 eV, the mean ε₂, smoothed by 0.1 eV, has peaks of 10 at 1.8 eV, 15 at 2.7 eV and 6.1 at 5.7 eV.", "Light of 589 nm lies above the direct gap, so the index there is the real part of a complex one, which we haven't tested and which can change fast with the wavelength. The mean index rises by 0.7467 from 656 to 486 nm, for an Abbe number of 3.3, which doesn't count, since the crystal absorbs at or near those wavelengths.", "Sunlight (AM1.5G) offers 35.7 mA/cm² above the band gap of 1.31 eV, of which a film 500 nm thick on a mirror, with no reflection at its front, absorbs 34.4. With only the radiative loss of a perfect absorber with that gap, a film's efficiency would be 32.0%.", "Spin–orbit coupling, which is left out, narrows the band gap by 0.05 eV, and may move the onsets by as much.", "The remaining notes are on the crystal's structure and ground state.", "Another structure of this formula, one built by analogy with a form of RbPt₂Se₃, in space group R-3m, lies 7 meV per atom below the crystal.", "At its size, the gap in r²SCAN+rVV10 is typically 20 to 40% too narrow, by our tests, and can be under half the real one."]}, "run_times": {"this_property": ["HSE06 single point with band energies (12 atoms, 4×4×4 k-mesh, bands at 3 k-points): 1.7 min on 16 vCPUs (Intel Xeon).", "r²SCAN+rVV10 single point with independent-particle optics (12 atoms, 4×4×4 k-mesh, 170 bands, k·p interpolation between the k-points): 1.8 min on 4 vCPUs (Intel Xeon).", "r²SCAN+rVV10 single point with independent-particle optics (12 atoms, 4×4×4 k-mesh, 1 k-point for the optics, 39 empty bands): 46 s on 4 vCPUs (Intel Xeon).", "Together these used 37 vCPU-minutes."]}}